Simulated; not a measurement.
{"formula": "NbRhPd2", "space_group": "I4/mmm", "property": "plasma frequency and Fermi velocity", "method": {"name": "r²SCAN", "program": "The DFT code and BoltzTraP2 26.3.1", "known_error": "In our tests on 28 metals, its plasma frequencies missed the measured ones by 13% in the median and were mostly too high, most of all in the magnets Fe and FeSn, at 1.7 and 2.6 times the measured."}, "notes": ["BoltzTraP2 interpolated the bands from 301 irreducible k-points. The sums over the Fermi surface are at 300 K, without spin–orbit coupling. The plasma frequency is Drude's, unscreened. All electrons are taken to have one mean free path λ, which isn't calculated. Correlations that make electrons heavier are left out."], "values": {"plasma_frequency_eV": 3.47, "rms_fermi_velocity_1e5_m_per_s": 4.08, "resistivity_times_mean_free_path_1e-16_ohm_m2": 20.1, "lowest_plasma_frequency_eV": 3.39, "highest_plasma_frequency_eV": 3.61, "resistivity_times_mean_free_path_along_best_axis_1e-16_ohm_m2": 17.8, "resistivity_times_mean_free_path_along_worst_axis_1e-16_ohm_m2": 21.5}, "structure": {"cell": {"a": 3.85, "c": 8.106}, "sites": [["Nb", "2a", 0, 0, 0], ["Rh", "2b", 0, 0, 0.5], ["Pd", "4d", 0, 0.5, 0.25]], "relaxed_in": "r²SCAN", "starting_structure": "a calculated one from the Alexandria database"}, "ground_state": {"method": "r²SCAN", "program": "dft", "energy_above_hull_meV_per_atom": 66, "magnetic_order": "none"}, "notes_on_the_results": {"notes": ["The plasma frequency is 3.39 eV in the ab plane and 3.61 along c, with a root mean square of 3.47. On their own k-mesh, these sums have 0.41 states per eV and atom at the Fermi level.", "The resistivity times λ is 21.5 × 10⁻¹⁶ Ω m² in the ab plane and 17.8 along c, with a harmonic mean of 20.1."]}, "run_times": {"this_property": ["r²SCAN single point with band energies, 3 runs (4 atoms, 800 k-points): from 7 s (bands at 114 k-points) to 11 s (bands at 320 k-points) on 4 vCPUs (Intel Xeon), summing to 29 s.", "BoltzTraP2, band interpolation and Boltzmann transport, 2 runs (4 atoms, 6 bands): 9 s (114 irreducible k-points) and 10 s (301 irreducible k-points) on 4 vCPUs (Intel Xeon).", "Together these used 3.2 vCPU-minutes."]}}